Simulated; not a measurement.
{"material": "amorphous Ta₅₈Nb₂₈Hf₁₄ oxide", "nominal_atomic_percent": {"Hf": 4.08, "Nb": 8.16, "O": 70.85, "Ta": 16.91}, "how_its_cells_were_made": "The learned potential PET-MAD-S 1.6 cooled 6 melts of about 98 atoms (starting temperature 4300 to 4500 K) at 94 to 99 K/ps, with its pressure corrected to DFT's, to 45% of their starting temperature, and then to 300 K in a few ps. VASP, in r²SCAN+rVV10 without spin, then relaxed each glass's atoms and volume at 0 K. Springs kept the hot anions from pairing. So fast a quench leaves more disorder than a real glass has, and the composition may really crystallise or unmix.", "cell": "Number 3 of 6. One cell's values scatter about the glass's.", "atoms_in_the_cell": {"Hf": 4, "Nb": 8, "O": 68, "Ta": 16}, "structure": {"method": "A learned potential's quench, last relaxed in r²SCAN+rVV10 by our DFT code.", "cubic_cell_side_angstrom": 10.929, "positions_angstrom": {"Hf": [[1.17, 2.02, 0.58], [7.66, 4.04, 4.31], [4.03, 5.11, 3.48], [10.5, 10.92, 3.83]], "Nb": [[0.03, 3.49, 5.32], [0.45, 9.99, 9.77], [0.63, 6.54, 4.14], [4.72, 7.99, 0.95], [7.39, 9.14, 10.0], [10.43, 4.46, 1.75], [7.66, 9.67, 2.42], [9.67, 10.41, 7.2]], "O": [[4.59, 6.58, 2.11], [6.97, 8.26, 3.52], [0.66, 3.19, 7.15], [6.59, 8.34, 1.03], [10.73, 10.45, 5.73], [9.6, 5.31, 0.13], [4.62, 3.56, 2.28], [6.87, 1.69, 8.32], [9.16, 8.6, 1.48], [9.3, 8.35, 6.51], [1.27, 3.86, 1.34], [5.88, 5.02, 4.3], [3.8, 8.03, 7.45], [5.33, 1.76, 6.26], [9.72, 7.21, 3.97], [4.87, 5.51, 7.7], [6.84, 4.4, 9.54], [1.03, 7.88, 5.42], [1.66, 6.96, 8.16], [4.29, 1.04, 3.52], [0.24, 4.55, 3.69], [10.11, 2.57, 1.23], [9.2, 3.61, 5.53], [4.28, 6.47, 5.3], [0.04, 1.93, 4.29], [9.03, 9.73, 9.22], [4.35, 3.02, 8.67], [9.37, 1.44, 6.97], [7.68, 10.57, 0.34], [7.79, 10.57, 6.57], [6.4, 10.92, 2.63], [7.2, 2.3, 1.11], [0.29, 5.61, 5.89], [9.96, 6.4, 8.33], [0.05, 6.43, 1.94], [3.53, 8.98, 4.15], [4.64, 0.33, 8.65], [7.87, 6.02, 5.24], [2.28, 10.02, 10.01], [10.85, 0.28, 0.18], [8.84, 9.69, 4.09], [3.29, 3.48, 4.75], [6.66, 4.06, 6.47], [0.04, 0.49, 8.48], [2.68, 1.7, 10.08], [0.63, 2.87, 9.61], [2.74, 1.83, 7.02], [0.25, 8.17, 10.5], [4.86, 1.09, 0.66], [9.06, 4.02, 8.3], [9.12, 0.36, 2.34], [6.56, 9.47, 8.42], [2.57, 4.74, 8.81], [3.99, 7.02, 10.29], [8.77, 4.4, 2.72], [2.31, 6.17, 3.49], [5.16, 9.44, 10.4], [2.21, 0.88, 1.81], [7.28, 6.36, 7.76], [6.76, 2.42, 3.73], [9.0, 1.79, 9.83], [2.33, 0.43, 4.78], [4.91, 10.23, 6.08], [3.66, 9.41, 1.59], [6.28, 7.9, 5.92], [0.98, 9.81, 3.04], [0.24, 9.09, 7.96], [8.23, 7.3, 10.23]], "Ta": [[2.38, 2.88, 8.54], [6.07, 3.37, 8.17], [0.15, 7.31, 7.12], [3.44, 6.46, 8.59], [6.03, 5.92, 6.12], [8.67, 1.33, 0.68], [9.94, 7.26, 0.55], [4.4, 8.44, 5.71], [5.58, 1.94, 2.29], [2.75, 10.49, 3.12], [6.13, 0.18, 7.3], [3.66, 1.76, 5.33], [10.05, 2.44, 8.38], [8.33, 5.65, 9.04], [4.01, 0.0, 10.32], [8.27, 7.91, 4.91]]}}, "density": {"method": "The volume that VASP's r²SCAN+rVV10 gave after the learned potential's quench.", "known_error": "It was 4% from the measured density (root mean square) in 45 oxide glasses and dense films.", "g_per_cm3": 6.92}, "thermal_conductivity": {"method": "Calculated by the harmonic theory of Allen and Feldman, in r²SCAN+rVV10 without spin, by our plane-wave PAW DFT code. That relaxed the cell's atoms again at its volume, to 0.003 eV/Å, and found its force constants by perturbation theory, at 500 eV and Γ. They were interpolated to 4×4×4 wavevectors, with the long-ranged forces of the Born charges. A mode's diffusivity sums its couplings to the others by the heat flux, and we gave that sum's delta function a Gaussian's standard deviation of 1.2 meV, which is four spacings of the lower half of the modes. The modes have Bose–Einstein statistics, and the structure is frozen at every temperature. Anharmonicity, the long free paths of sound waves, any electrons' heat and a film's interfaces are left out.", "known_error": "It usually reads low, and it failed its check on films. For about 55 bulk oxide glasses at room temperature, it gave a median 0.8 of the measured value, and 0.65 to 1.1 for eight in ten. About a quarter of those were measured as diffusivities, which we multiplied by our own heat capacities. For 19 oxide and nitride films the median was 0.8 too, but that range was 0.5 to 1.6, and it predicted the changes between one laboratory's films no better than assuming none. In–Zn and In–Ga–Zn oxides read 0.45 to 0.75, and no oxide of Hf or Zr could be checked. Other temperatures are nearly unchecked, and the cold values can be much lower still, as Si₃N₄'s was at 100 K.", "at_300_k_w_per_m_k": 0.668, "along_x_y_and_z_at_300_k_w_per_m_k": [0.649, 0.697, 0.658], "by_temperature_w_per_m_k": {"100 K": 0.34, "150 K": 0.463, "200 K": 0.553, "250 K": 0.619, "300 K": 0.668, "400 K": 0.733, "500 K": 0.772, "600 K": 0.795}}, "dielectric_response": {"method": "Perturbation theory in r²SCAN+rVV10 by our DFT code, on a shifted 2×2×2 mesh, with the ions' part from the harmonic modes at Γ. One soft mode can dominate that part in a cell.", "known_error": "These weren't themselves checked against measurements. In 356 oxide cells both constants were a median 2% above those of a method in VASP, whose static constant erred by about 25% against measured oxides. That one was 1.6 to 1.8 times too high for five of nine films with much La or Zr, and only 0.4 to 0.6 of the four highest measured constants, those of Nb₂O₅, SrTa₂O₆, LaLuO₃ and a bismuth borate.", "electronic_dielectric_constant": 4.49, "static_dielectric_constant": 21.0, "mean_born_charges_e": {"Hf": 5.65, "Nb": 5.96, "O": -2.53, "Ta": 6.38}}, "run_times": ["r²SCAN+rVV10 relaxation, perturbation theory with a field and Allen–Feldman sums in our DFT code (96 atoms): 594 s on 16 vCPUs (AMD EPYC)."]}